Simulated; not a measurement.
{"formula": "CuScSnTe3", "space_group": "Pnma", "property": "relaxed structure and formation energy", "method": {"name": "r²SCAN+rVV10", "program": "our DFT code"}, "notes": ["A learned potential took the relaxation's first steps, and DFT finished it. No distortion of lower symmetry was looked for, except any that an order of spins or orbitals brings, so the crystal may be unstable against one.", "The values with spin–orbit coupling rest on a further run, with no atom moved. All the others leave it out. In our tests on six compounds, our DFT code and VASP differed by 0.01 eV per atom on average in the coupling's effect on the formation energy.", "The hull is built from a list of measured and predicted phases of these elements, in the same method. Most of those were relaxed by a learned potential and then loosely by DFT, which in a few left the potential's cell as it was.", "In our tests the cohesive energies of 22 transition metals missed by 0.4 eV per atom on average, and a compound carries its elements' errors in proportion.", "A label such as Te1 counts that element's sites, in the structure's order.", "The formation energy is relative to fcc Cu, hcp Sc (ferromagnetic in r²SCAN+rVV10, unlike the real metal; the moments lower that metal by about 40 meV per Sc atom), grey Sn and trigonal Te.", "Our list of phases has no other structure of this formula, so none was compared.", "r²SCAN+rVV10 puts Cu's and Ag's filled d levels too high, so such a compound's gap is typically 0.6 to 1.1 eV too narrow, and can close.", "With spin–orbit coupling a gap in r²SCAN+rVV10 is usually too narrow, so it needn't be nearer the real one than the gap without."], "caution": "Some of these results are doubtful; see the notes after them.", "values": {"formation_energy_eV_per_atom": -0.67, "energy_above_hull_meV_per_atom": 43, "cohesive_energy_eV_per_atom": 3.89, "band_gap_eV": 0.46, "gap_is_direct": false, "least_direct_gap_eV": 0.87, "density_g_per_cm3": 6.39, "volume_Å3_per_atom": 26.42, "magnetic_order": "none", "formation_energy_with_spin_orbit_eV_per_atom": -0.659, "band_gap_with_spin_orbit_eV": 0.29, "least_direct_gap_with_spin_orbit_eV": 0.72, "dimensions_of_bonding": 3, "is_polar": false, "nearest_neighbours_Å": {"Cu–Te": 2.54, "Sc–Te": 2.9, "Sn–Te": 3.19}, "neighbours": {"Cu": "4 Te (1 at 2.54, 2 at 2.61 and 1 at 2.66 Å) and 2 Sc at 3.23 Å [CuTe₄ tetrahedron, angles 103 to 116°]", "Sc": "6 Te at 2.90 to 3.00 Å and 2 Cu at 3.23 Å [ScTe₆ octahedron, angles 85 to 97°]", "Sn": "7 Te at 3.19 to 3.37 Å", "Te1": "1 Cu at 2.66 Å, 2 Sc at 3.00 Å and 3 Sn (2 at 3.19 and 1 at 3.22 Å)", "Te2": "2 Cu at 2.61 Å (106° apart), 2 Sc at 2.92 and 2.97 Å and 2 Sn at 3.24 Å", "Te3": "1 Cu at 2.54 Å, 2 Sc at 2.90 Å and 2 Sn at 3.37 Å"}, "shortest_distances_of_other_pairs_Å": {"Cu–Sn": 3.75}, "lowest_mixture_of_other_formulas": [{"formula": "Sc2Te3", "space_group": "Fddd", "share_of_atoms": 0.417, "formation_energy_eV_per_atom": -1.442, "structure_is_from": "the Materials Project"}, {"formula": "SnTe", "space_group": "Fm-3m", "share_of_atoms": 0.267, "formation_energy_eV_per_atom": -0.283, "structure_is_from": "the Materials Project"}, {"formula": "Cu5Sn2Te7", "space_group": "C2", "share_of_atoms": 0.233, "formation_energy_eV_per_atom": -0.16, "structure_is_from": "the Materials Project"}, {"formula": "Cu", "share_of_atoms": 0.083}], "energy_above_that_mixture_meV_per_atom": 43}, "structure": {"cell": {"a": 10.769, "b": 4.163, "c": 14.143}, "sites": [["Cu", "4c", 0.2445, 0.25, 0.2237], ["Sc", "4c", 0.0275, 0.25, 0.7413], ["Sn", "4c", 0.288, 0.25, 0.5041], ["Te", "4c", 0.0425, 0.25, 0.1157], ["Te", "4c", 0.27, 0.25, 0.8343], ["Te", "4c", 0.4208, 0.25, 0.104]], "relaxed_in": "r²SCAN+rVV10", "before_relaxation": {"source": "a calculated one from the Open Quantum Materials Database", "space_group": "Pnma", "cell": {"a": 10.797, "b": 4.165, "c": 14.283}, "sites": [["Cu", "4c", 0.2443, 0.25, 0.2202], ["Sc", "4c", 0.0231, 0.25, 0.7441], ["Sn", "4c", 0.2765, 0.25, 0.5149], ["Te", "4c", 0.0403, 0.25, 0.1138], ["Te", "4c", 0.2674, 0.25, 0.8339], ["Te", "4c", 0.4277, 0.25, 0.1036]]}}, "notes_on_the_results": {"notes": ["With a gap as narrow as this crystal's, r²SCAN+rVV10 can put the wrong valley lowest, as it does in Ge.", "Through its 4 Te, Cu shares edges with 4 Sc and 3 Sn, and corners with 2 Cu (Cu–Te–Cu 106°) and 3 Sn. Through its 6 Te, Sc shares edges with 4 Cu, 2 Sc and 4 Sn, and corners with 2 Sc (Sc–Te–Sc 132°) and 6 Sn. Through its 7 Te, Sn shares faces with 2 Sn, edges with 3 Cu, 4 Sc and 2 Sn, and corners with 3 Cu and 6 Sc.", "No moments survive from a start with parallel spins.", "The band gap is indirect, from Γ to the zone-boundary point k = (0, 0.5, 0.5). The least direct gap lies at Γ. Here k is in the reciprocal axes of the conventional cell.", "Its band edges weren't searched for again with spin–orbit coupling, so its gap with that may be too wide."], "on_the_method": {"known_error": "On compounds with a large volume per atom in our tests, it missed measured formation enthalpies by 0.06 eV per atom and volumes by 1.7% on average. Its competing phases and elements may have used any of our builds. Put on one zero, their energies agreed within 0.13 meV per atom in nine of ten, but about one magnetic run in fifty ended in another state."}}, "run_times": {"relaxation_and_ground_state": ["The learned potential PET-MAD, first guess at the structure, which DFT may not use (24 atoms): 17 s on 4 vCPUs (Intel Xeon).", "Our DFT code, r²SCAN+rVV10 single point, 2 runs (24 atoms): 16 s (96 k-points) and 17 s (20 k-points, spin-polarised) on 16 vCPUs (AMD EPYC).", "Our DFT code, r²SCAN+rVV10 single point (24 atoms, 20 k-points): 19 s on 4 vCPUs (AMD EPYC).", "Our DFT code, r²SCAN+rVV10 relaxation, 2 runs (24 atoms): 19 s (72 k-points, 2 steps) and 42 s (36 k-points, 10 steps) on 16 vCPUs (AMD EPYC).", "Our DFT code, r²SCAN+rVV10 single point with band energies, 4 runs (24 atoms, 48 k-points): from 18 s (bands at 5 k-points) to 36 s (bands at 42 k-points) on 16 vCPUs, summing to 1.7 min.", "Our DFT code, r²SCAN+rVV10+SOC single point with band energies (24 atoms, 20 k-points, bands at 14 k-points): 41 s on 16 vCPUs (AMD EPYC).", "Together these used 66 vCPU-minutes."]}}